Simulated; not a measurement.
{"reaction": "AsMe2(NiPr2) → AsMe2 + NiPr2", "what": "Loss of NiPr2 from (diisopropylamino)dimethylarsine as a radical, in the gas", "ligands": {"Me": "methyl", "NiPr2": "diisopropylamido"}, "about": "Each species is calculated as one uncharged molecule in vacuum, in its lowest form found, whatever its form in a real solid, liquid or vapour. Molecules are chosen to fill series, and some have never been made.", "series": ["Loss of NiPr2 from MMe2(NiPr2) as a radical, in the gas", "Loss of X from AsMe2X as a radical, in the gas", "Loss of NiPr2 from As(NiPr2)Z2 as a radical, in the gas"], "method": {"program": "The DFT code, in Gaussian basis sets, with all electrons and scalar relativity (X2C).", "structures": "Shapes, conformers and spins were searched with the learned potential OrbMol-v2. The lowest few of each spin were then relaxed in PBE0-D3(BJ), which also gave the harmonic vibrations. That used x2c-TZVPPall on C and H, and the energies' basis on other atoms.", "energies": "Single points on those structures, each with a search for lower electronic states, in x2c-TZVPPall (quadruple zeta from K on) with added diffuse functions, and with no counterpoise correction. Open shells are unrestricted, and so is a singlet where that lowers it. Each species has the spin that is lowest in ωB97M-V, which is the main method. ωB97M(2) is a double hybrid.", "CCSD(T)": "On restricted Hartree–Fock orbitals, in x2c-TZVPPall, plus MP2's change on going to x2c-QZVPPall with added diffuse functions. Hf to Hg instead have cc-pwCVTZ-PP and cc-pwCVQZ-PP, with core potentials. The valence is correlated, with any shells just under it, and the rest is frozen. It isn't extrapolated to a complete basis.", "thermal_terms": "An ideal gas at 1 bar, of rigid rotors with PBE0-D3(BJ)'s unscaled harmonic vibrations. The entropy of modes under about 100 cm⁻¹ is damped by Grimme's formula. Only one conformer counts, so entropies and free energies of floppy molecules are rough. All the methods share these terms, and the spin–orbit shift.", "charges_and_bond_orders": "Intrinsic charges and spin populations come from the DFT code's own form of intrinsic atomic orbitals, and bond orders are Wiberg–Mayer indices in similar orbitals.", "spin_orbit_coupling": "Only degenerate radicals' first-order lowering is counted, from their PBE0 orbitals, or for a free atom from the DFT code's built-in PBE atom."}, "check_against_measurements": "This reaction counts as unchecked, as the check had too few cases like it. On 36 measured main-group bond enthalpies (nearly all to H, halogens or alkyls, and none of them to Ga or In), ωB97M-V is off by a mean of 10 kJ/mol (3.1%), and passes the marks that were set beforehand.", "check_of_the_search": "Of 139 random reactions that were searched again, with 2.5 times the effort and other random starts, 0 of 263 species and 2 of 32 saddles came out over 4 kJ/mol lower. The largest fall in a barrier was 41 kJ/mol (13%). The reaction enthalpies moved by a mean of 0.1 kJ/mol (0.04%). That leaves out 1 whose repeat hadn't ended.", "products_less_reactants": {"enthalpy_at_298_K_kJ_per_mol": {"ωB97M-V": 229.8, "PBE0-D3(BJ)": 219.7, "r²SCAN-D4": 201.8, "ωB97M(2)": 239.9, "CCSD(T)": 233.4}, "agreement": "The 5 values agree on its sign. They span 38 kJ/mol, or 17% of ωB97M-V's.", "its_parts_kJ_per_mol": {"ωB97M-V electronic energy": 240.6, "spin–orbit shift": 0.0, "PBE0-D3(BJ) zero-point energy": -12.8, "heating to 298 K": 1.9}, "PBE0-D3(BJ)_entropy_at_298_K_J_per_mol_K": 199, "ωB97M-V_Gibbs_energy_at_1_bar_kJ_per_mol": {"298 K": 170, "500 K": 130, "700 K": 90}, "D3(BJ)_dispersion's_part_of_PBE0's_value_kJ_per_mol": 26.8}, "the_broken_bond_in_PBE0-D3(BJ)": {"ligand": "NiPr2", "distances_Å": {"As–N": 1.842}, "bond_order": 0.91, "relaxed_force_constant_N_per_m": 296, "ligand's_intrinsic_charge_e": -0.28, "ligand's_Bader_charge_e": -0.5, "electronic_energy_to_part_the_unrelaxed_fragments_kJ_per_mol": 251, "their_relaxation_afterwards_kJ_per_mol": {"the rest": -1, "the ligand": -20}}, "ceilings_on_the_rate": {"method": "A rough ceiling, as no path was searched: the equilibrium constant, times the rate at which the two products would rejoin if every collision of hard spheres 5 Å across did so, and at most kT/h. A barrier to rejoining, a change of spin or the need to line up makes the real rate lower, perhaps by powers of ten. It's the forward rate alone, in the high-pressure limit, so a small molecule at a reactor's pressure can be far slower, and a surface far faster. The rates aren't checked against measurements, and an error of 10 kJ/mol changes one 8-fold at 300 °C. The methods share their entropies, whose error can be tenfold too, and isn't in the spread.", "200 °C": {"log10_of_the_rate_per_s": {"ωB97M-V": -5.2, "PBE0-D3(BJ)": -4.1, "r²SCAN-D4": -2.1, "ωB97M(2)": -6.3, "CCSD(T)": -5.6}, "spread_across_methods_in_powers_of_ten": 4.2, "in_ωB97M-V": {"set_by": "the products' parting", "ΔH_kJ_per_mol": 228, "log10_of_the_prefactor_of_exp(−ΔH/RT)_per_s": 20.0}}, "300 °C": {"log10_of_the_rate_per_s": {"ωB97M-V": -0.8, "PBE0-D3(BJ)": 0.1, "r²SCAN-D4": 1.7, "ωB97M(2)": -1.7, "CCSD(T)": -1.1}, "spread_across_methods_in_powers_of_ten": 3.5, "in_ωB97M-V": {"set_by": "the products' parting", "ΔH_kJ_per_mol": 227, "log10_of_the_prefactor_of_exp(−ΔH/RT)_per_s": 19.9}}, "400 °C": {"log10_of_the_rate_per_s": {"ωB97M-V": 2.3, "PBE0-D3(BJ)": 3.0, "r²SCAN-D4": 4.4, "ωB97M(2)": 1.5, "CCSD(T)": 2.0}, "spread_across_methods_in_powers_of_ten": 3.0, "in_ωB97M-V": {"set_by": "the products' parting", "ΔH_kJ_per_mol": 226, "log10_of_the_prefactor_of_exp(−ΔH/RT)_per_s": 19.8}}}, "species": [{"species": "AsMe2(NiPr2)", "name": "(diisopropylamino)dimethylarsine", "formula": "C8H20AsN", "spin": "singlet", "starts_relaxed": {"by the learned potential": 32, "by DFT, until clearly higher": 1}, "in_PBE0-D3(BJ)": {"bonds_to_the_centre": [{"ligand": "Me", "count": 2, "distances_Å": {"As–C": 1.959}, "bond_order": 0.95, "relaxed_force_constant_N_per_m": 242, "ligand's_intrinsic_charge_e": -0.19}, {"ligand": "NiPr2", "count": 1, "distances_Å": {"As–N": 1.842}, "bond_order": 0.91, "relaxed_force_constant_N_per_m": 296, "ligand's_intrinsic_charge_e": -0.28}], "angles_degrees": {"C–As–C": [96], "C–As–N": [99, 102]}, "centre's_charge_e": {"intrinsic": 0.68, "Bader": 1.13}, "dipole_moment_D": 0.94, "highest_filled_level_eV": -5.83, "orbital_gap_eV": 5.63, "zero_point_energy_kJ_per_mol": 705.9, "entropy_at_298_K_J_per_mol_K": 500, "strongest_harmonic_infrared_bands_[cm⁻¹,km/mol]": [[1237, 112], [1387, 57], [3051, 78], [3119, 126], [3132, 94]], "atoms_Å": "As 0.000 0.000 0.000; C -0.706 -1.086 1.470; H -1.505 -1.753 1.145; H -1.095 -0.414 2.236; H 0.109 -1.673 1.893; C -1.742 0.662 -0.631; H -2.143 1.338 0.126; H -1.601 1.218 -1.557; H -2.454 -0.147 -0.795; C 1.535 0.082 -2.891; C 1.545 -1.189 -2.045; C 2.822 -1.278 -1.221; N 0.361 -1.342 -1.209; C -0.656 -2.287 -1.639; C -1.203 -2.017 -3.039; C -0.171 -3.727 -1.509; H 0.635 0.140 -3.504; H 2.404 0.121 -3.552; H 1.568 0.966 -2.249; H 1.545 -2.040 -2.733; H 2.853 -2.217 -0.666; H 3.706 -1.218 -1.860; H 2.872 -0.457 -0.502; H -1.493 -2.174 -0.944; H -1.594 -1.002 -3.116; H -0.429 -2.142 -3.799; H -2.009 -2.715 -3.275; H -0.967 -4.430 -1.767; H 0.154 -3.927 -0.487; H 0.671 -3.926 -2.176"}}, {"species": "AsMe2", "name": "dimethylarsenic", "formula": "C2H6As", "spin": "doublet", "⟨S²⟩_in_ωB97M-V": 0.753, "starts_relaxed": {"by the learned potential": 16, "by DFT, until clearly higher": 1}, "in_PBE0-D3(BJ)": {"bonds_to_the_centre": [{"ligand": "Me", "count": 2, "distances_Å": {"As–C": 1.963}, "bond_order": 1.01, "relaxed_force_constant_N_per_m": 243, "ligand's_intrinsic_charge_e": -0.17}], "angles_degrees": {"C–As–C": [96]}, "centre's_charge_e": {"intrinsic": 0.34, "Bader": 0.58}, "centre's_intrinsic_spin_population": 0.99, "dipole_moment_D": 1.13, "highest_filled_level_eV": -5.79, "orbital_gap_eV": 3.56, "zero_point_energy_kJ_per_mol": 190.6, "entropy_at_298_K_J_per_mol_K": 309, "strongest_harmonic_infrared_bands_[cm⁻¹,km/mol]": [[589, 31], [912, 22], [1459, 19], [3046, 22], [3156, 14]], "atoms_Å": "As 0.000 0.000 0.000; C 1.621 -0.310 -1.063; H 2.457 0.257 -0.650; H 1.878 -1.371 -1.050; H 1.450 0.003 -2.092; C 0.733 -0.680 1.690; H -0.020 -0.608 2.472; H 1.035 -1.723 1.577; H 1.607 -0.094 1.979"}}, {"species": "NiPr2", "name": "diisopropylaminyl radical", "formula": "C6H14N", "smiles": "CC(C)[N]C(C)C", "spin": "doublet", "⟨S²⟩_in_ωB97M-V": 0.754}], "run_times": ["search over shapes, conformers and spins, with the learned potential OrbMol-v2, 3 runs (9 to 30 atoms): 18 to 302 s each on 4 vCPUs (AMD EPYC, Intel Xeon).", "PBE0-D3(BJ) relaxations and vibrations, in the DFT code (30 atoms): 191 s on 16 vCPUs (AMD EPYC).", "single points in four functionals, with PBE0's charges and bond orders, in the DFT code (30 atoms): 149 s on 16 vCPUs (AMD EPYC).", "PBE0-D3(BJ) relaxations and vibrations, in the DFT code (9 atoms): 40 s on 4 vCPUs (AMD EPYC).", "single points in four functionals, with PBE0's charges and bond orders, in the DFT code (9 atoms): 40 s on 4 vCPUs (AMD EPYC).", "PBE0-D3(BJ) relaxations and vibrations, in the DFT code (21 atoms): 71 s on 8 vCPUs (AMD EPYC).", "single points in four functionals, with PBE0's charges and bond orders, in the DFT code (21 atoms): 65 s on 8 vCPUs (AMD EPYC).", "CCSD(T) in a triple-zeta basis, and MP2 in a quadruple-zeta one, in the DFT code (30 atoms): 43 s on one H200.", "CCSD(T) in a triple-zeta basis, and MP2 in a quadruple-zeta one, in the DFT code (9 atoms): 69 s on 8 vCPUs (AMD EPYC).", "CCSD(T) in a triple-zeta basis, and MP2 in a quadruple-zeta one, in the DFT code, in which at least one calculation stopped for want of memory (21 atoms): 104 s on 16 vCPUs (AMD EPYC).", "CCSD(T) in a triple-zeta basis, and MP2 in a quadruple-zeta one, in the DFT code (21 atoms): 586 s on 32 vCPUs (AMD EPYC).", "PBE0-D3(BJ) single points of the two unrelaxed fragments, in the DFT code (21 atoms): 13 s on 8 vCPUs (AMD EPYC)."]}